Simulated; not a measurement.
{"formula": "Ba2Sr2Bi2O", "space_group": "I4/mmm", "property": "barrier to an ion's migration", "of": {"ion": "Ba", "charge": 2, "mechanism": "vacancy", "path": "the easiest"}, "method": {"name": "HSE06 in a supercell, on paths from nudged elastic bands in the learned potential PET-MAD", "program": "The DFT code, with UPET 0.3.1 and ASE 3.30 for the paths", "known_error": "In our tests on 21 barriers of charged defects in insulators, nearly all of them vacancies, HSE06 missed the measured one by 0.16 eV on average and was too low in 17, where r²SCAN missed by 0.13 eV."}, "notes": ["The barrier is the least energy, above the lowest form of one isolated vacancy, at which the hops that were found join into an endless path. The energy to make the vacancy, its binding to other defects, and zero-point motion are left out.", "The potential's own figures, the neighbours at the saddle and the size corrections come from structures that the learned potential PET-MAD relaxed and DFT didn't. The potential was trained on r²SCAN, and has no notion of charge.", "Each energy has its own size correction, for the strain between the defect and its periodic copies, which the potential finds in a cell of 252 atoms. By a sum over point charges, the charge's interaction with its copies makes the barrier too high by about 0.6 eV divided by the static permittivity, which wasn't calculated.", "HSE06 samples the supercell's whole zone with a mesh of 4 k-points.", "The search follows a limited number of forms and hops, and can miss a lower path.", "Fixed settings of the search for hops, unless a run says otherwise: BFGS relaxes the defect's forms to 0.015 eV/Å or for 150 steps, whichever comes first. Each hop is first relaxed halfway along, in up to 5 of the roomiest ways past the atoms in between. Only hops that may bear on a barrier, and a few more, get a band, by one of those ways. Another way gets one only if its middle lies below that band's top, so a lower way can be missed. A band starts with 5 to 9 images between its ends, and has springs of 1 eV/Å² and the improved tangent. FIRE moves it to 0.3 eV/Å or for 25 steps, and then, with its top image climbing and looser limits for the others, to 0.04 eV/Å or for 80 steps. A band that passes a resting place is split there. A top image that hasn't settled is then moved on its own, by BFGS. A hop is given up if its ends relax to other places, if over 0.12 eV/Å is left on its top image, or if an atom jumps over 2.2 Å between images. In a larger cell BFGS relaxes each form and saddle to 0.01 eV/Å or for 110 steps, with a saddle kept from moving along its unstable mode, or along its band if none is found. It counts as lost there if its fastest atom's distance to one of its 4 nearest neighbours changes by over 0.3 Å. Any band still running 120 minutes into the search is stopped, and so is any relaxation at 180 minutes.", "Fixed settings of the denser bands in PET-MAD: up to 12 hops that still have no saddle, and may decide the easiest path or the barrier that was asked for, get such bands from two starts, and keep the lower. Those have 7 to 35 images between their ends, whatever number the run has set, and springs of 5 eV/Å². FIRE moves them whole for up to 250 steps, and only then do their top images climb, by BFGS. They are given up 220 minutes into the search, and in this potential the search's other two limits on time are 180 minutes longer than usual.", "Fixed settings of DFT's correction of a hop: it takes up to 10 quasi-Newton steps, which start from the potential's force constants and move no atom over 0.2 Å. They end once the next is predicted to change the energy by under 0.02 eV, or 0.06 after the last that is allowed, and that change is added. A saddle whose first forces reach 0.15 eV/Å (rms) is also tested by a step off it, if any step is left. HSE06 takes its own such steps after the semilocal functional's, from that one's geometry and force constants wherever it has settled the cell.", "The values leave out spin–orbit coupling.", "The remaining notes are on the crystal's structure and ground state.", "The ground state's two gaps alone don't show whether spin–orbit coupling has inverted the bands.", "Without spin–orbit coupling, the gap in r²SCAN+rVV10 of a compound of Pb, Bi or Po can be far wider than the real one, as it is in PbTe and Bi₂Te₃.", "With spin–orbit coupling a gap in r²SCAN+rVV10 is usually too narrow, unless the bands are inverted, so it needn't be nearer the real one than the gap without."], "caution": "Some of these results are doubtful; see the notes after them.", "values": {"barrier_eV": 1.01, "path_crosses_the_crystal": "in the ab plane", "hops_calculated_in_DFT": [{"between": "two Ba sites", "length_Å": 4.71, "saddle_above_the_lowest_form_eV": 1.01}], "neighbours_of_the_moving_ion": {"at_the_limiting_saddle": "3 Bi at 3.23 to 3.78 Å, 1 more Bi at 3.81 Å and 2 Ba at 3.86 Å", "nearest_other_atom_there": "Sr at 4.57 Å", "nearest_Bi_there_had_they_not_moved": "2.89 to 3.93 Å", "nearest_Bi_when_it_is_on_its_lattice_site": "5 at 3.63 to 3.66 Å"}, "size_correction_in_the_barrier_eV": -0.1, "by_the_learned_potential_alone": {"barrier_eV": 1.11, "energies_along_the_limiting_hop_without_size_correction_eV": [0.01, 0.17, 0.54, 0.92, 1.15, 1.21, 1.16, 0.94, 0.56, 0.18, 0.0], "limiting_hop_bows_by_Å": 0.8}}, "structure": {"cell": {"a": 5.103, "c": 18.11}, "sites": [["Ba", "4e", 0, 0, 0.1662], ["Sr", "4c", 0, 0.5, 0], ["Bi", "4e", 0, 0, 0.3664], ["O", "2a", 0, 0, 0]], "relaxed_in": "r²SCAN+rVV10", "starting_structure": "a calculated one, made by putting other elements into a structure from the Materials Project or the Crystallography Open Database and relaxing it with the learned potential PET-OMat"}, "ground_state": {"method": "r²SCAN+rVV10", "program": "dft", "energy_above_hull_meV_per_atom": 0, "magnetic_order": "none"}, "notes_on_the_results": {"notes": ["The supercell has 63 atoms and repeats every 14.1 Å, with the crystal's lattice held. The vacancy is made by removing Ba²⁺, against a uniform background charge, so no polaron goes with it. The lattice is r²SCAN+rVV10's, and HSE06's own could give another barrier. Nothing is added to HSE06 for the dispersion forces that the ground state's method has. The potential has no notion of charge, so its own energies may be those of another charge.", "For the vacancy and the saddle, DFT's energy is that of a structure which the potential relaxed and DFT didn't, since DFT's forces on it were already small.", "For comparison, r²SCAN+rVV10 by the DFT code puts the limiting saddle 1.05 eV above the same form of the vacancy, with the same correction for the cell's size, where HSE06 has 1.01. r²SCAN+rVV10's forces were already small for the vacancy and the saddle, which it left as the potential had relaxed them.", "On the vacancy and the saddle as the potential had relaxed them, HSE06 found forces of 0.03 and 0.04 eV/Å (rms), for which the change from relaxing, under 0.02 eV, was only estimated.", "Of 5 candidate hops, the potential has a finished band for 2. The search dropped 2 of the 5 beforehand, for lying over about 5 eV halfway or for sliding to another resting place. With no correction for the cell's size, it has the limiting hop's top at 1.21 eV. The lowest hop that this calculation left to the potential is one of 5.10 Å along a, with its top at 1.59 eV. Those with no finished band include one of 7.89 Å in the ac plane, whose roughly relaxed middle lies at 4.57 eV.", "In the supercell the potential has 1.21 eV for the saddle that limits its own easiest path, and on the same structures, with no atom moved, a second potential, PET-OMat, has 1.27 eV."]}, "run_times": {"this_property": ["HSE06 single point (7 atoms, 75 k-points): 14 s on 16 vCPUs (AMD EPYC).", "HSE06 single point, 2 runs (62 atoms, 4 k-points, charged cell): 58 to 70 s each on 32 vCPUs (AMD EPYC).", "The learned potential PET-MAD, relaxations and nudged elastic bands for a vacancy's hops, then single points of the smaller cell in PET-OMat (62 atoms, at least 2 paths, minima and saddles relaxed again with 251 atoms): 5.2 min on 16 vCPUs (AMD EPYC).", "The learned potential PET-MAD, finite-difference Hessian to precondition DFT's steps, 2 runs (62 atoms): 40 to 41 s each on 4 vCPUs (Intel Xeon).", "r²SCAN+rVV10 single point, 2 runs (62 atoms, 4 k-points, charged cell): 22 to 23 s each on 16 vCPUs (AMD EPYC).", "Together these used 2.9 vCPU-hours."]}}